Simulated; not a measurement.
{"formula": "Mg4Rh3Cu", "space_group": "I4/mmm", "property": "electric field gradients and quadrupole couplings", "method": {"name": "r²SCAN", "program": "dft", "known_error": "In our tests on 74 crystals, 83 quadrupole couplings of various elements lay typically 10% from the measured ones, and within 25% four times in five, though small ones can be far off."}, "notes": ["The gradients are for atoms at rest. Vzz is the tensor's principal value of largest size. A coupling is the size of eQVzz/h, for the isotope's tabulated quadrupole moment Q (Stone, IAEA, INDC(NDS)-0833, 2021). A site's number counts its element's sites in the structure's order."], "caution": "Some of these results are doubtful; see the notes after them.", "values": {"sites": {"Mg": {"Vzz_1e21_V_per_m2": -0.39, "asymmetry": 0.31, "isotope": "25Mg", "quadrupole_coupling_size_MHz": 1.86, "highest_NQR_line_MHz": 0.547}, "Rh1": {"Vzz_1e21_V_per_m2": -5.45, "asymmetry": 0.0}, "Rh2": {"Vzz_1e21_V_per_m2": 1.69, "asymmetry": 0.0}, "Cu": {"Vzz_1e21_V_per_m2": -1.05, "asymmetry": 0.0, "Vzz_axis": "along c", "isotope": "63Cu", "quadrupole_coupling_size_MHz": 5.58, "highest_NQR_line_MHz": 2.79}}}, "structure": {"cell": {"a": 4.377, "c": 12.322}, "sites": [["Mg", "8g", 0, 0.5, 0.1276], ["Rh", "2a", 0, 0, 0], ["Rh", "4e", 0, 0, 0.2508], ["Cu", "2b", 0, 0, 0.5]], "relaxed_in": "r²SCAN", "starting_structure": "a calculated one from the Alexandria database"}, "ground_state": {"method": "r²SCAN", "program": "dft", "energy_above_hull_meV_per_atom": 2, "magnetic_order": "none"}, "notes_on_the_results": {"notes": ["By Löwdin's projections, Cu's d orbitals hold 9.85 electrons, and dxy + dx²−y² − (dxz + dyz)/2 − dz² is 0.00, with z along the axis of Vzz. These counts move charge from anions to cations, so they compare only between sites with like neighbours, and to about 0.03 electron. A positive imbalance makes Vzz more positive, but uneven p orbitals, which aren't counted, often outweigh it.", "At Mg, Rh1 and Rh2, a coarser mesh of k-points may change the gradient by up to a quarter, or by 0.04 × 10²¹ V/m² where it is small."]}, "run_times": {"this_property": ["r²SCAN single point with electric field gradients (8 atoms, 4,000 k-points): 14 s on 16 vCPUs (AMD EPYC).", "r²SCAN single point with electric field gradients (8 atoms, 1,728 k-points): 23 s on 4 vCPUs (AMD EPYC).", "r²SCAN single point (8 atoms, 800 k-points): 23 s on 4 vCPUs (AMD EPYC).", "Together these used 6.8 vCPU-minutes."]}}